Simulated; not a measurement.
{"formula": "MnPdAs", "space_group": "P2_1/m", "property": "magnetic ground state among collinear orders", "method": {"name": "r²SCAN", "program": "dft", "known_error": "On metals of V to Ni other than oxides and halides in our tests, it told rightly whether a magnet has a net moment or is an antiferromagnet in 82 of 96, made strong magnets' net moments 14% too large on average, and gave moments to 13 of 22 that have no magnetic order. Its competing phases and elements may have used any of our builds. Put on one zero, their energies agreed within 0.13 meV per atom in nine of ten, but about one magnetic run in fifty ended in another state."}, "notes": ["The moments are spins alone, and a site's is that within a sphere whose radius is about 0.4 of its atom's shortest bond.", "Plain r²SCAN's moments in the antiferromagnetic metals that we tested were about right where the measured ones are large, but 1 to 2 μB too high where those are about 2 μB or less. Plain r²SCAN also gives moments, small or large, to many metals that have no magnetic order.", "r²SCAN's large moments on Mn made several metals' volumes over 5% too large in our tests."], "caution": "Some of these results are doubtful; see the notes after them.", "values": {"magnetic_order": "antiferromagnetic", "kind_of_order_is_decided_in_this_method": true, "net_moment_μB_per_formula_unit": 0.0, "site_moments_μB": {"Mn": [3.66, -3.66], "Pd": [0.06, -0.06, 0.02, -0.02], "As": [0.11, -0.11]}, "list_of_orders_from_another_structure_or_filling": [{"order": "spins opposed in half of the Mn–Mn pairs at 2.72 Å, half at 3.84 Å and none at 6.23 Å", "energy_meV_per_magnetic_atom": -49}, {"order": "spins opposed in half of the Mn–Mn pairs at 2.72 Å, all at 3.84 Å and none at 6.23 Å", "energy_meV_per_magnetic_atom": -47}, {"order": "the ground state's order (spins opposed in half of the Mn–Mn pairs at 2.72 Å, half at 3.84 Å and half at 6.23 Å)", "energy_meV_per_magnetic_atom": -43}, {"order": "spins opposed in 1/4 of the Mn–Mn pairs at 2.72 Å, half at 3.84 Å and none at 6.23 Å", "energy_meV_per_magnetic_atom": -40}, {"order": "parallel spins", "energy_meV_per_magnetic_atom": 0}, {"order": "spins opposed in all of the Mn–Mn pairs at 2.72 Å, none at 3.84 Å and all at 6.23 Å", "energy_meV_per_magnetic_atom": 5.6}]}, "structure": {"cell": {"a": 4.045, "b": 3.781, "c": 6.234, "beta": 99.71}, "sites": [["Mn", "2e", 0.2449, 0.25, 0.498], ["Pd", "2e", 0.6936, 0.25, 0.1812], ["As", "2e", 0.7905, 0.25, 0.781]], "relaxed_in": "r²SCAN", "starting_structure": "a calculated one from the Alexandria database"}, "ground_state": {"method": "r²SCAN", "program": "dft", "energy_above_hull_meV_per_atom": 111}, "notes_on_the_results": {"notes": ["By their coarse meshes of k-points, the list's energies can be several meV off.", "The runs in the list of orders had another structure, spin state or filling of the orbitals than the ground state, so their energies don't measure the coupling of its spins.", "The crystal's relaxation began in space group P4/nmm with 6 atoms in the primitive cell, and didn't keep that symmetry.", "Another structure of this formula, one from the Materials Project in space group P-62m, lies 80 meV per atom below the crystal.", "Spins are opposed in all of the Mn–Mn pairs at 2.74 Å and in none at 2.80 Å.", "This is the lowest state found from 12 collinear starts. The list's distances and energies, per Mn, are from rougher runs with fewer k-points, on the structure to which parallel spins first relaxed. With the two compared states relaxed and with the full k-points, this state lies 85 meV per Mn below parallel spins. The order that is lowest in the list ends 0.2 meV per Mn above this one. The list leaves out further states, from −37 up.", "This order ends lower than in the list, after a relaxation that strains the crystal by up to 10.8% and shifts atoms by up to 0.25 Å.", "Parallel spins gain 78 meV per Mn over the state to which they first led, and 55 over their best final run, when they are relaxed from this order's own structure. The comparison of the orders is with that state, on a finer k-mesh than the other final runs', on whose own mesh it lies 84 meV per Mn above this one. Parallel spins lie well away from this order's structure once they have relaxed, so the difference isn't a coupling of the spins alone."]}}